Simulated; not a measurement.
{"formula": "ZnInGaSe2S2", "space_group": "C2", "property": "elastic stiffness", "method": {"name": "r²SCAN, from the stresses under strains of about 1% with the atoms relaxed, at 0 K", "program": "dft", "known_error": "In our tests of r²SCAN on semiconductors and insulators without moments, the bulk modulus was typically 6% from the measured one (167 crystals), and the shear modulus 4%, mostly too high (57)."}, "notes": ["The constants are the independent ones, in Voigt's notation, with x along a and y in the plane of a and b.", "The first three moduli are a polycrystal's, as Hill's means of Reuss's and Voigt's bounds, and they give the sound speeds and the Debye temperature. The hydrostatic bulk modulus is a single crystal's, in the limit of zero pressure. The minimum conductivity is Cahill's estimate of what vibrations alone would carry in the same solid fully disordered, at high temperature, and isn't the crystal's.", "An elastically stable crystal can still have unstable vibrations.", "The remaining notes are on the crystal's structure and ground state.", "The gap in r²SCAN is typically 20 to 30% too narrow, by our tests."], "values": {"bulk_modulus_GPa": 41.9, "shear_modulus_GPa": 23.4, "young_modulus_GPa": 59.2, "poisson_ratio": 0.26, "elastically_stable": true, "elastic_constants_GPa": {"C11": 80.9, "C12": 34.4, "C13": 13.0, "C22": 61.4, "C23": 34.5, "C33": 71.9, "C44": 35.0, "C55": 15.6, "C66": 33.3, "C15": -0.4, "C25": 0.1, "C35": 0.9, "C46": 0.3}, "density_g_per_cm3": 4.59, "hydrostatic_bulk_modulus_GPa": 41.8, "bulk_modulus_bounds_GPa": [41.8, 42.0], "shear_modulus_bounds_GPa": [21.2, 25.6], "universal_anisotropy_index": 1.0, "bulk_over_shear_modulus": 1.79, "young_moduli_along_x_y_z_GPa": [60.9, 34.7, 51.8], "linear_compressibilities_along_x_y_z_per_TPa": [8.09, 6.52, 9.32], "longitudinal_sound_speed_km_per_s": 3.99, "transverse_sound_speed_km_per_s": 2.26, "mean_sound_speed_km_per_s": 2.51, "debye_temperature_K": 258, "minimum_lattice_thermal_conductivity_W_per_m_K": 0.56}, "structure": {"cell": {"a": 7.875, "b": 10.731, "c": 5.643, "beta": 134.23}, "sites": [["Zn", "2a", 0, 0, 0], ["In", "2a", 0, 0.5042, 0], ["Ga", "2b", 0, 0.7602, 0.5], ["Se", "4c", 0.2279, 0.1433, 0.4767], ["S", "4c", 0.2326, 0.8715, 0.9844]], "relaxed_in": "r²SCAN", "starting_structure": "a calculated one from the Open Quantum Materials Database"}, "ground_state": {"method": "r²SCAN", "program": "dft", "energy_above_hull_meV_per_atom": 18, "magnetic_order": "none"}, "run_times": {"this_property": ["r²SCAN relaxation in a fixed cell for the elastic constants, 9 runs (7 atoms, 5×5×5 k-mesh): from 14 s to 24 s (both of those: 5 steps) on 16 vCPUs (AMD EPYC), summing to 3.0 min."]}}